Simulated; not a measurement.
{"formula": "YMnGeO5", "space_group": "P-1", "property": "altermagnetism and spin splitting", "method": {"name": "r²SCAN+U (U = 1.7 eV on Mn)", "program": "dft", "known_error": "Its classing of a given order agreed with a second analysis for all 137 antiferromagnets in our tests, so it is as sure as the calculated order and structure."}, "notes": ["The remaining notes are on the crystal's structure and ground state.", "In our tests on oxides, the gap in r²SCAN with a U missed measured ones by 0.5 eV on average, and was about as often too wide as too narrow.", "r²SCAN+U can choose the wrong magnetic order, or give one to a crystal that really has none."], "values": {"is_altermagnet": false, "largest_spin_moment_within_a_sphere_μB": 3.31}, "structure": {"cell": {"a": 5.502, "b": 5.709, "c": 6.867, "alpha": 107.1, "beta": 98.29, "gamma": 108.1}, "sites": [["Y", "2i", 0.3531, 0.6999, 0.2247], ["Mn", "1a", 0, 0, 0], ["Mn", "1b", 0, 0, 0.5], ["Ge", "2i", 0.3068, 0.6609, 0.7383], ["O", "2i", 0.0368, 0.6534, 0.8512], ["O", "2i", 0.0867, 0.9225, 0.2401], ["O", "2i", 0.2892, 0.3457, 0.5925], ["O", "2i", 0.3269, 0.8603, 0.5877], ["O", "2i", 0.4271, 0.2507, 0.0419]], "relaxed_in": "r²SCAN+U (U = 1.7 eV on Mn)", "starting_structure": "a calculated one from the Open Quantum Materials Database"}, "ground_state": {"method": "r²SCAN+U", "program": "dft", "energy_above_hull_meV_per_atom": 18, "magnetic_order": "antiferromagnetic"}, "notes_on_the_results": {"notes": ["In the calculated order, spins are parallel out to 3.43 Å, and opposed in all of the Mn1–Mn1 pairs at 5.50 Å and in all of the Mn2–Mn2 pairs at 5.50 Å. An element's sites are numbered as they come in the structure. The real crystal's pattern can be another.", "It isn't an altermagnet, since a translation takes one spin's atoms to the other's, which makes the two spins' bands the same at every k-point. None of the orders that were searched is one."]}}